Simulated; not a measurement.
{"material": "amorphous SiO₂/largely crystalline HfO₂ with an oxide layer of 50% In and 50% Sr", "family": "dipole layers between amorphous silica and largely crystalline hafnia", "design": {"dopant": "Sr", "codopant": "In", "share": 50}, "added_cations_1e14_per_cm2": {"In": 3.63, "Sr": 3.63}, "method": "Learned potentials made this structure. NEP89 quenched the two films, and PET-MAD relaxed them, and then, with every mass set to 25 u, melted the middle of the stack at 5000 K, held it at 3200 K for 4.5 ps, cooled it to 1400 K in 9 ps and then to 100 K, and relaxed it. r²SCAN at 500 eV (PAW, Γ point, dipole correction) then relaxed it for up to 12 steps, towards 0.12 eV/Å. Atoms tagged 0 stayed where the potentials put them, and those tagged 2 moved as one body. The undoped stacks' and crystalline oxides' values were calculated beforehand in the DFT code, with the same PAW files. A threshold shift is the vacuum step of a blank, which is the same stack with a layer of HfO₂, less this stack's.", "check_against_measurements": "This method missed its check: for six elements, differences between mean shifts were 0.32 V off, where 0.25 was allowed and predicting no change gives 0.44. That supports a large change's direction, and not its size. The other quantities are unchecked. No measured shift was compared for In. Measured with Sr alone, in other stacks: the most negative of five caps of unknown dose (Kirsch et al., Applied Physics Letters, 2008), whose shifts were 0.25 to 0.6 V in size (Sivasubramani et al., VLSI Symposium 2007).", "limits": "There is no silicon channel, gate metal or fixed charge, and the layer was put at the interface by hand. The potentials have no explicit long-range electrostatics. PET-MAD's energies favour large dipoles more than r²SCAN's do, so it probably exaggerates differences between layers. The slab's free faces can set its gap. The melt's height is fixed by an assumed volume for each oxide, which the added thickness mostly repeats.", "note": "This is one small glass. Its step scatters from glass to glass by 0.6 to 1.2 V, depending on the layer, so only the mean of many is a prediction. A state's shares are as the DFT code divides it among the atoms, and another division would give other shares.", "zero_of_the_shifts": "The blank only adds HfO₂ to HfO₂, which should shift nothing, yet its vacuum step lies 0.26 ± 0.05 V from that of the stack with no layer, for an unknown cause. So the zero of these shifts is unsure by about that much, and those from the blank were mostly more negative than the measured ones.", "threshold_shift_of_all_cells_V": {"mean": -0.814, "standard_error": 0.07, "cells": 127, "mean_from_the_stack_with_no_layer": -0.549}, "r2SCAN": {"vacuum_step_hafnia_less_silica_eV": -1.765, "slab_gap_eV": 3.06, "highest_filled_state_shares": {"Si": 0.04, "O": 0.94, "Hf": 0.0, "In": 0.0, "Sr": 0.01}, "lowest_empty_state_shares": {"Si": 0.03, "O": 0.53, "Hf": 0.06, "In": 0.35, "Sr": 0.03}, "threshold_shift_V": 0.159, "largest_force_left_eV_per_angstrom": 0.1, "dopants": {"In": {"effective_coordination_number": 4.7, "oxygen_bond_angstrom": 2.12, "share_of_its_oxygens_on_Si": 0.27, "share_of_its_oxygens_on_Hf": 0.73}, "Sr": {"effective_coordination_number": 5.25, "oxygen_bond_angstrom": 2.519, "share_of_its_oxygens_on_Si": 0.68, "share_of_its_oxygens_on_Hf": 0.41}}, "Si_O_Si_bridges": 42, "oxygens_on_one_Si": 13, "O_O_bonds": 0}, "structure_from_the_learned_potentials": {"cell_angstrom": [10.5, 10.5, 29.0], "elements": "Si Si O O Si O O Si O Si Si Si O O O O Si Si O O O O Si O O O O O Si O Si O O O O O Si O Si O Si O O O O O O O O O Si O Si Si Si Si O Si O O O O O Si Si O O O O O O Si O Hf O Hf O O O O O O O O O Hf O Hf Hf O O O O O O Hf Hf O Hf Hf O O O O O O Hf Hf O Hf Hf Hf O O Hf O Hf O O Hf O Hf O O Hf Hf O Hf O O O O O O Hf O O O O Hf O Hf O O In Sr Sr O O O O O O Sr Sr In In O O O In O", "tags": "011000010001101000101101010110100101011010111000000101110001111011010101222121111121211212211212111121122221112122212222222212112221112211221111111111111111111111", "positions_angstrom": [[4.136, 7.156, 6.337], [6.801, 0.682, 11.826], [7.814, 1.937, 10.89], [8.192, 3.64, 8.656], [0.783, 10.255, 5.989], [3.46, 0.611, 9.021], [5.888, 6.121, 8.556], [4.22, 7.409, 14.084], [10.328, 5.417, 7.934], [1.398, 2.364, 6.483], [1.23, 7.497, 5.908], [7.037, 6.549, 14.009], [8.132, 7.473, 13.182], [1.045, 3.868, 6.059], [1.946, 3.526, 9.41], [9.166, 0.664, 8.854], [3.33, 0.616, 7.414], [4.938, 7.411, 8.953], [7.162, 5.054, 13.433], [4.761, 0.127, 6.875], [4.018, 0.739, 14.458], [6.968, 1.137, 15.799], [5.347, 4.935, 7.534], [3.502, 0.321, 11.805], [4.253, 4.158, 8.443], [7.014, 6.744, 15.632], [7.31, 9.97, 7.09], [1.636, 6.312, 9.536], [8.576, 9.032, 13.064], [4.71, 5.647, 6.218], [8.682, 2.243, 9.579], [0.608, 2.029, 7.864], [0.932, 1.259, 5.354], [1.287, 1.048, 10.345], [3.703, 7.352, 7.896], [5.607, 7.056, 13.366], [5.804, 9.42, 7.159], [4.102, 2.666, 10.663], [6.905, 2.29, 14.621], [8.168, 1.87, 6.709], [0.925, 2.285, 9.473], [9.794, 10.191, 6.586], [8.107, 10.067, 11.859], [5.737, 0.693, 10.533], [3.393, 5.1, 10.931], [0.265, 6.257, 5.465], [1.03, 7.616, 7.538], [5.348, 8.243, 6.09], [2.071, 10.156, 7.008], [5.714, 8.797, 8.662], [7.937, 3.423, 7.082], [10.047, 2.918, 10.149], [8.584, 0.428, 7.333], [4.14, 1.007, 10.467], [3.431, 3.888, 9.809], [2.715, 6.634, 10.666], [6.418, 3.913, 6.905], [10.377, 4.962, 6.372], [2.784, 7.264, 5.48], [4.16, 7.396, 10.361], [1.962, 7.558, 11.73], [8.079, 9.725, 14.407], [7.036, 9.421, 16.809], [0.256, 6.779, 8.703], [4.257, 10.272, 13.163], [10.199, 8.957, 12.958], [2.973, 2.084, 6.784], [9.765, 7.571, 9.606], [0.846, 8.879, 5.138], [5.582, 3.123, 15.134], [8.918, 4.305, 6.127], [7.958, 10.328, 15.857], [3.553, 0.395, 23.798], [10.172, 7.392, 22.334], [6.039, 2.143, 22.034], [8.571, 5.45, 19.659], [6.036, 5.642, 22.041], [4.658, 7.38, 20.26], [5.82, 10.145, 12.797], [1.706, 1.453, 16.322], [2.143, 3.026, 19.028], [2.044, 5.696, 18.387], [0.787, 9.141, 22.042], [2.277, 8.217, 17.815], [0.785, 5.643, 22.048], [0.688, 7.321, 18.789], [7.608, 3.662, 19.288], [2.26, 2.143, 23.426], [3.462, 2.25, 15.579], [8.801, 3.891, 23.803], [8.762, 2.148, 21.839], [9.451, 0.248, 16.321], [9.978, 0.45, 20.241], [3.515, 2.15, 21.842], [4.73, 1.759, 17.871], [10.172, 3.892, 22.331], [3.604, 2.03, 19.634], [4.619, 6.165, 17.969], [1.726, 4.759, 14.6], [8.912, 2.208, 19.724], [6.037, 9.142, 22.039], [2.399, 0.261, 19.292], [10.011, 3.927, 20.22], [3.513, 9.14, 21.846], [3.55, 3.892, 23.801], [8.759, 5.642, 21.846], [2.258, 5.641, 23.431], [3.381, 8.975, 19.612], [7.213, 6.134, 18.398], [8.741, 9.316, 19.738], [2.258, 9.141, 23.429], [5.925, 0.073, 18.35], [8.801, 0.395, 23.793], [8.8, 7.392, 23.804], [7.508, 9.141, 23.427], [9.621, 7.398, 20.204], [10.176, 0.393, 22.326], [6.36, 3.891, 23.852], [3.51, 5.642, 21.844], [7.509, 2.143, 23.423], [3.55, 7.392, 23.799], [4.925, 0.393, 22.328], [6.362, 0.394, 23.852], [1.11, 3.891, 23.858], [3.586, 5.767, 19.765], [7.507, 5.641, 23.429], [10.223, 9.086, 18.341], [2.994, 6.579, 16.698], [1.112, 0.393, 23.852], [1.11, 7.394, 23.862], [6.359, 7.393, 23.855], [10.06, 2.206, 18.02], [4.848, 0.254, 20.131], [9.974, 5.73, 18.253], [4.922, 3.892, 22.327], [8.762, 9.138, 21.844], [4.547, 3.949, 20.074], [2.065, 7.445, 20.231], [0.788, 2.144, 22.039], [4.922, 7.39, 22.328], [0.375, 5.27, 13.208], [6.217, 7.537, 17.412], [7.018, 8.67, 19.108], [2.723, 3.134, 13.985], [10.066, 2.148, 15.818], [4.852, 4.248, 12.887], [8.984, 3.961, 12.412], [4.455, 7.551, 15.705], [8.467, 2.829, 14.643], [7.666, 0.684, 19.14], [4.722, 9.017, 18.059], [1.396, 6.744, 15.428], [6.676, 1.935, 13.028], [0.171, 9.535, 10.56], [5.936, 4.088, 17.564], [0.721, 4.041, 18.046], [0.831, 7.306, 13.4], [3.281, 6.096, 13.803], [3.155, 4.508, 16.198], [0.416, 3.994, 15.932], [0.802, 0.371, 17.97], [3.614, 8.813, 13.554]]}, "structure_after_r2SCAN": {"cell_angstrom": [10.5, 10.5, 29.0], "elements": "Si Si O O Si O O Si O Si Si Si O O O O Si Si O O O O Si O O O O O Si O Si O O O O O Si O Si O Si O O O O O O O O O Si O Si Si Si Si O Si O O O O O Si Si O O O O O O Si O Hf O Hf O O O O O O O O O Hf O Hf Hf O O O O O O Hf Hf O Hf Hf O O O O O O Hf Hf O Hf Hf Hf O O Hf O Hf O O Hf O Hf O O Hf Hf O Hf O O O O O O Hf O O O O Hf O Hf O O In Sr Sr O O O O O O Sr Sr In In O O O In O", "tags": "011000010001101000101101010110100101011010111000000101110001111011010101222121111121211212211212111121122221112122212222222212112221112211221111111111111111111111", "positions_angstrom": [[4.136, 7.156, 6.337], [6.839, 0.653, 11.683], [7.812, 1.953, 10.844], [8.192, 3.64, 8.656], [0.783, 10.255, 5.989], [3.46, 0.611, 9.021], [5.888, 6.121, 8.556], [4.416, 7.405, 13.906], [10.328, 5.417, 7.934], [1.398, 2.364, 6.483], [1.23, 7.497, 5.908], [7.194, 6.556, 13.805], [8.348, 7.474, 13.04], [1.045, 3.868, 6.059], [1.934, 3.565, 9.39], [9.166, 0.664, 8.854], [3.33, 0.616, 7.414], [4.938, 7.411, 8.953], [7.287, 5.065, 13.229], [4.761, 0.127, 6.875], [4.194, 0.674, 14.382], [7.1, 1.112, 15.737], [5.347, 4.935, 7.534], [3.544, 0.328, 11.764], [4.253, 4.158, 8.443], [7.185, 6.716, 15.421], [7.31, 9.97, 7.09], [1.636, 6.332, 9.544], [8.656, 9.073, 12.839], [4.71, 5.647, 6.218], [8.691, 2.233, 9.544], [0.608, 2.029, 7.864], [0.932, 1.259, 5.354], [1.327, 1.108, 10.363], [3.703, 7.352, 7.896], [5.801, 7.135, 13.156], [5.804, 9.42, 7.159], [4.105, 2.676, 10.635], [6.995, 2.22, 14.493], [8.168, 1.87, 6.709], [0.934, 2.312, 9.464], [9.794, 10.191, 6.586], [8.145, 10.045, 11.623], [5.756, 0.727, 10.411], [3.403, 5.097, 10.924], [0.265, 6.257, 5.465], [1.03, 7.616, 7.538], [5.348, 8.243, 6.09], [2.071, 10.156, 7.008], [5.714, 8.797, 8.662], [7.937, 3.423, 7.082], [10.05, 2.915, 10.121], [8.584, 0.428, 7.333], [4.163, 1.026, 10.434], [3.422, 3.897, 9.796], [2.725, 6.626, 10.673], [6.418, 3.913, 6.905], [10.377, 4.962, 6.372], [2.784, 7.264, 5.48], [4.155, 7.403, 10.356], [1.999, 7.543, 11.756], [8.07, 9.804, 14.13], [7.234, 9.343, 16.563], [0.256, 6.779, 8.703], [4.356, 10.236, 13.064], [10.283, 9.059, 12.807], [2.973, 2.084, 6.784], [9.766, 7.589, 9.589], [0.846, 8.879, 5.138], [5.723, 3.109, 14.998], [8.918, 4.305, 6.127], [8.106, 10.294, 15.629], [3.682, 0.384, 23.474], [10.302, 7.382, 22.011], [6.168, 2.133, 21.71], [8.731, 5.44, 19.354], [6.166, 5.632, 21.718], [4.789, 7.367, 19.936], [5.881, 10.066, 12.6], [1.813, 1.413, 16.091], [2.205, 2.924, 18.679], [2.17, 5.657, 18.083], [0.917, 9.13, 21.718], [2.463, 8.164, 17.512], [0.915, 5.633, 21.724], [0.824, 7.298, 18.445], [7.721, 3.659, 19.036], [2.389, 2.133, 23.102], [3.593, 2.212, 15.455], [8.931, 3.881, 23.479], [8.892, 2.138, 21.515], [9.628, 0.155, 16.001], [10.134, 0.448, 19.902], [3.645, 2.139, 21.518], [4.766, 1.759, 17.515], [10.302, 3.882, 22.008], [3.703, 2.01, 19.328], [4.742, 6.123, 17.688], [1.899, 4.694, 14.28], [9.023, 2.209, 19.402], [6.167, 9.131, 21.715], [2.527, 0.221, 19.052], [10.151, 3.906, 19.903], [3.643, 9.13, 21.522], [3.68, 3.882, 23.477], [8.889, 5.631, 21.522], [2.388, 5.631, 23.107], [3.523, 8.947, 19.277], [7.336, 6.118, 18.156], [8.87, 9.298, 19.42], [2.388, 9.131, 23.106], [6.064, 0.098, 17.996], [8.931, 0.385, 23.469], [8.929, 7.382, 23.481], [7.637, 9.13, 23.103], [9.769, 7.374, 19.878], [10.305, 0.382, 22.002], [6.49, 3.881, 23.528], [3.64, 5.631, 21.521], [7.639, 2.133, 23.099], [3.68, 7.381, 23.476], [5.055, 0.383, 22.004], [6.492, 0.384, 23.528], [1.24, 3.88, 23.534], [3.7, 5.756, 19.452], [7.637, 5.631, 23.106], [10.37, 9.067, 18.032], [3.144, 6.506, 16.379], [1.242, 0.383, 23.529], [1.239, 7.384, 23.538], [6.489, 7.383, 23.531], [10.126, 2.218, 17.678], [5.007, 0.286, 19.793], [10.108, 5.697, 17.915], [5.051, 3.882, 22.003], [8.891, 9.128, 21.52], [4.637, 3.921, 19.748], [2.182, 7.428, 19.911], [0.917, 2.134, 21.715], [5.052, 7.38, 22.005], [0.522, 5.26, 12.943], [6.342, 7.519, 17.167], [7.133, 8.668, 18.855], [2.922, 3.072, 13.774], [10.227, 2.057, 15.506], [5.045, 4.139, 12.718], [9.111, 3.959, 12.278], [4.658, 7.548, 15.522], [8.554, 2.735, 14.427], [7.811, 0.66, 18.821], [4.874, 9.045, 17.74], [1.466, 6.667, 15.219], [6.662, 1.843, 12.939], [0.446, 9.479, 10.441], [6.065, 4.081, 17.335], [0.868, 4.018, 17.65], [0.711, 7.302, 13.323], [3.533, 6.033, 13.753], [3.227, 4.409, 16.0], [0.53, 3.925, 15.542], [0.906, 0.403, 17.773], [3.724, 8.775, 13.426]]}, "run_times": ["melt and quench of 2 cells with the learned potential PET-MAD, 64 runs (162 atoms): 3,182 to 5,678 s each on 4 vCPUs (AMD EPYC, Intel Xeon).", "r²SCAN relaxation, 128 runs (162 atoms): 132 to 921 s each on 16 vCPUs (AMD EPYC, Intel Xeon).", "HSE06 single point, 4 runs (162 atoms): 503 to 770 s each on 16 vCPUs (AMD EPYC)."]}